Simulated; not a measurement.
{"formula": "MgPd14In", "space_group": "P4/mmm", "property": "orbital make-up of the electronic states", "method": {"name": "r²SCAN, with Löwdin's projections of the states", "program": "our DFT code", "known_error": "In our tests on 61 crystals, our DFT code and VASP agreed within 0.05 eV on a centre and 1 point on a share nine times in ten, but another choice of orbitals often changes a share by 10 to 60% of itself, and typically moves a centre by 0.1 eV, or by 0.3 for an early metal's d and 0.7 for a metal's p."}, "notes": ["Our DFT code projects the states on free atoms' orbitals, made orthogonal by Löwdin's method, and our own script averages over energy, so counts and shares are approximate.", "A shell's centre is the mean energy of the middle 80% of its filled states, over all its element's atoms, and its marks are the means around their 10% and 90% points. Its count includes its share of the bonds, so a formally empty shell has one too.", "Energies are from the Fermi level, and states are counted down to −12 eV, or −17 for In 5s and In 5p. A shell may have gaps between its marks, so its centre is a mean and needn't be a level. Weight in a distant band can pull a mark far out, and the centre too.", "Densities of states are of both spins, and are converged to about 5%, except beside narrow peaks and in dips. Those at the Fermi level are averaged over about 0.1 eV, so beside a steep edge they take in its tail.", "The rest of the states lies in shells that aren't named, such as most elements' outer s, or in no orbital, as between the atoms. Most metals' empty p shells aren't projected on, so their neighbours' counts and shares take in part of that weight.", "These states are calculated without spin–orbit coupling, which would split In 5p."], "values": {"filled_shells": {"Pd 4d": {"electrons_per_atom": 9.3, "centre_eV": -2.49, "lower_mark_eV": -4.4, "upper_mark_eV": -0.5}, "In 5s": {"electrons_per_atom": 1.1, "centre_eV": -6.49, "lower_mark_eV": -7.8, "upper_mark_eV": -1.7}, "In 5p": {"electrons_per_atom": 2.0, "centre_eV": -3.78, "lower_mark_eV": -5.4, "upper_mark_eV": -1.3}}, "states_at_the_fermi_level_per_eV_per_atom": 1.15, "mean_states_per_eV_per_atom_in_ranges_from_the_fermi_level": {"−1.5 to 0 eV": 1.71, "−0.3 to 0 eV": 1.6, "0 to 0.3 eV": 0.75, "0 to 1.5 eV": 0.38}, "shares_at_the_fermi_level_percent": {"Pd 4d": 92, "In 5p": 1, "the rest": 6}, "states_at_the_fermi_level_per_eV_per_atom_of_its_element": {"Pd 4d": 1.21, "In 5s": 0.074, "In 5p": 0.17}}, "structure": {"cell": {"a": 5.565, "c": 7.87}, "sites": [["Mg", "1a", 0, 0, 0], ["Pd", "1b", 0, 0, 0.5], ["Pd", "1d", 0.5, 0.5, 0.5], ["Pd", "2e", 0, 0.5, 0.5], ["Pd", "2f", 0, 0.5, 0], ["Pd", "8r", 0.2488, 0.2488, 0.2506], ["In", "1c", 0.5, 0.5, 0]], "relaxed_in": "r²SCAN", "starting_structure": "a calculated one from the Alexandria database"}, "ground_state": {"method": "r²SCAN", "program": "our DFT code", "energy_above_hull_meV_per_atom": 11, "magnetic_order": "none"}, "notes_on_the_results": {"notes": ["Within 1.5 eV of the Fermi level the density of states, per eV and atom and averaged over about 0.1 eV, is highest (2.20) at −1.40 eV. Within 1.5 eV of the Fermi level it is lowest (0.25) at the upper end of that range."]}, "run_times": {"this_property": ["Our DFT code, r²SCAN single point with density of states (16 atoms, 245 k-points, 1,296-point k-mesh for the density of states): 23 s on 16 vCPUs (AMD EPYC)."]}}